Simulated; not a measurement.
{"formula": "TlTiO(PO4)", "space_group": "Pna2_1", "property": "relaxed structure and ground state", "method": {"name": "revPBE+D3", "program": "dft", "in_general": "The crystal is relaxed with density functional theory in a plane-wave PAW code, using revPBE+D3, with spin. That is revPBE, a GGA functional, with the D3(BJ) correction for dispersion forces. DFT starts from a learned potential's guess (PET-MAD or PET-OMat) where that lies near the starting structure, and from the starting structure too where the guess goes far. A few collinear magnetic orders are tried wherever a moment survives, and the relaxation keeps the starting symmetry unless such an order lowers it. All this is at 0 K, for perfectly ordered crystals, without zero-point energy, spin–orbit coupling or a Hubbard U.", "caveats": ["Spin–orbit coupling, which is left out, may narrow this gap. In our tests on 202 insulators with thallium, pooled over methods from PBE and r²SCAN to hybrids and G₀W₀, it took 0.15 eV off the gap in the median, and up to 1.0."]}, "caution": "Some of these results are doubtful; see the notes after them.", "values": {"volume_Å3_per_atom": 14.33, "density_g_per_cm3": 5.26, "formation_energy_eV_per_atom": -2.283, "band_gap_eV": 2.7, "least_direct_gap_eV": 2.7, "magnetic_order": "none"}, "structure": {"cell": {"a": 13.132, "b": 6.615, "c": 10.558}, "sites": [["Tl", "4a", 0.1055, 0.2013, 0], ["Tl", "4a", 0.112, 0.7876, 0.2449], ["Ti", "4a", 0.129, 0.4983, 0.5931], ["Ti", "4a", 0.2464, 0.7611, 0.8433], ["P", "4a", 0.0011, 0.3288, 0.3377], ["P", "4a", 0.179, 0.0033, 0.5866], ["O", "4a", 0.0129, 0.545, 0.7136], ["O", "4a", 0.0137, 0.4734, 0.4516], ["O", "4a", 0.0948, 0.8068, 0.8588], ["O", "4a", 0.0988, 0.1989, 0.3193], ["O", "4a", 0.113, 0.1923, 0.6166], ["O", "4a", 0.1146, 0.8144, 0.5537], ["O", "4a", 0.2204, 0.457, 0.4577], ["O", "4a", 0.2203, 0.5495, 0.7126], ["O", "4a", 0.2501, 0.459, 0.2022], ["O", "4a", 0.247, 0.5477, 0.9733]], "relaxed_in": "revPBE+D3", "starting_structure": "a measured one from the Crystallography Open Database", "before_relaxation": {"space_group": "Pna2_1", "cell": {"a": 12.906, "b": 6.468, "c": 10.519}, "sites": [["Tl", "4a", 0.1027, 0.1958, 0], ["Tl", "4a", 0.1139, 0.79, 0.2428], ["Ti", "4a", 0.1283, 0.5003, 0.576], ["Ti", "4a", 0.2471, 0.7686, 0.825], ["P", "4a", 0.0012, 0.3343, 0.317], ["P", "4a", 0.1815, 0.0026, 0.5642], ["O", "4a", 0.0116, 0.539, 0.693], ["O", "4a", 0.0145, 0.482, 0.427], ["O", "4a", 0.0941, 0.805, 0.833], ["O", "4a", 0.0999, 0.204, 0.3], ["O", "4a", 0.1143, 0.19, 0.594], ["O", "4a", 0.115, 0.813, 0.534], ["O", "4a", 0.223, 0.465, 0.435], ["O", "4a", 0.2234, 0.545, 0.689], ["O", "4a", 0.2463, 0.459, 0.178], ["O", "4a", 0.2458, 0.545, 0.949]]}}, "measured": ["Measured at 293 K: a = 12.906 Å, b = 6.468 Å and c = 10.519 Å (European Journal of Solid State and Inorganic Chemistry 33, 607, 1996; COD 4030820). The relaxed volume is 4.5% larger. In the measured cell, the relaxed fractional coordinates put every atom within 0.21 Å of its measured place."], "notes_on_the_results": {"notes": ["Relaxed TlTiO(PO₄): space group Pna2_1, 64 atoms in the primitive cell, 14.33 Å³ per atom, 5.26 g/cm³", "Neighbours: Tl1 has 6 O at 2.71 to 3.21 Å [3 more O at 3.33 to 3.37 Å]. Tl2 has 7 O (4 at 2.76 to 2.87 and 3 at 3.25 to 3.28 Å) [2 more O at 3.44 to 3.49 Å]. Ti1 and Ti2 have 6 O at 1.77 to 2.14 Å [TiO₆ octahedron, uneven bonds, angles 83 to 100°]. P1 and P2 have 4 O at 1.55 to 1.57 Å. O1 and O2 have 1 P at 1.55 to 1.56 Å, 1 Ti at 2.01 to 2.13 Å (P–O–Ti 132 to 135°) and 2 Tl (1 at 2.71 to 2.76 and 1 at 3.21 to 3.28 Å). O3, O4, O9 and O10 have 1 P at 1.56 to 1.57 Å, 1 Ti at 1.97 to 2.09 Å (P–O–Ti 132 to 134°) and 1 Tl at 2.84 to 3.01 Å. O5 has 1 P at 1.55 Å, 1 Ti at 2.05 Å (P–O–Ti 135°) and 1 Tl at 3.25 Å. O6 has 1 P at 1.55 Å, 1 Ti at 2.14 Å (P–O–Ti 134°) and 2 Tl at 2.95 and 3.27 Å. O7 has 2 Ti at 1.82 and 1.89 Å (139° apart) and 1 Tl at 2.83 Å. O8 has 2 Ti at 1.77 and 2.00 Å (138° apart) and 1 Tl at 2.82 Å. The shortest Ti–Ti distance is 3.48 Å, Tl–P 3.51 Å, Tl–Tl 3.77 Å and Tl–Ti 3.79 Å.", "Formation energy: −2.283 eV per atom, from hcp Tl (space group P6_3/mmc), ω-Ti (space group P6/mmm; revPBE+D3 puts this form 19 meV per atom lower than hcp Ti), black P (space group Cmce; measured enthalpies usually start from red P or else from white P, which lies higher) and O₂ molecules.", "D3's coefficients for Tl aren't steady in this crystal. As its lengths go from 85% to 102%, their change moves D3's energy by 38 meV per atom, by the program s-dftd3. In our tests of HSE06+D3, crystals in which it moved by over 8 meV per atom typically came out 2% larger in volume than in r²SCAN+rVV10, and others 3% smaller. So this cell and its energy may be false.", "Magnetism: no moments survive from a start with parallel spins.", "Band gap (revPBE+D3): 2.70 eV, direct, at Γ. The valence bands are as high at a point near k = (0, 0, 0.33), to within 0.01 eV. Spin–orbit coupling, which is left out, may narrow this gap. In our tests on 202 insulators with thallium, pooled over methods from PBE and r²SCAN to hybrids and G₀W₀, it took 0.15 eV off the gap in the median, and up to 1.0. Here k is in the reciprocal axes of the conventional cell."], "on_the_method": {"caveats": ["D3's coefficients for Tl aren't steady in this crystal. As its lengths go from 85% to 102%, their change moves D3's energy by 38 meV per atom, by the program s-dftd3. In our tests of HSE06+D3, crystals in which it moved by over 8 meV per atom typically came out 2% larger in volume than in r²SCAN+rVV10, and others 3% smaller. So this cell and its energy may be false.", "D3's coefficients change steeply with this crystal's size, which may have given it a false cell, energy, modulus or magnetic order."]}}, "run_times": {"this_calculation": ["The learned potential PET-MAD, first guess at the structure, which DFT may not use (64 atoms): 16 s on 4 vCPUs (AMD EPYC).", "revPBE+D3 single point (64 atoms, 12 k-points, spin-polarised): 19 s on 16 vCPUs (AMD EPYC).", "revPBE+D3 relaxation, 2 runs (64 atoms): 42 s (54 k-points, 2 steps) and 53 s (12 k-points, 11 steps) on 16 vCPUs (Intel Xeon).", "revPBE+D3 single point with band energies, 2 runs (64 atoms, 12 k-points): 36 s (bands at 21 k-points) and 46 s (bands at 40 k-points) on 16 vCPUs (Intel Xeon).", "s-dftd3, D3 dispersion energies at several volumes (64 atoms): 1 s on 4 vCPUs (AMD EPYC).", "Together these used 53 vCPU-minutes."]}}